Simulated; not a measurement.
{"formula": "Na2RuOsO6", "space_group": "P2_1/c", "property": "Bader charges", "method": {"name": "r²SCAN, with Bader's analysis of the density", "program": "our DFT code", "known_error": "In our tests on over 100 crystals, our DFT code's and VASP's mean charges of an element differed by 0.01 e in the median, and by about 0.3 e at most, in perchlorates, where our DFT code's match a calculation with all the electrons."}, "notes": ["A Bader charge is not an oxidation state: in a salt it's usually smaller, and in an alloy it also counts how the atoms share the space.", "Our own script averages the atoms' charges, and gives any maximum of the density on a bond between two like atoms of a non-metal or metalloid to those atoms.", "The values leave out spin–orbit coupling.", "The remaining notes are on the crystal's structure and ground state.", "The magnetic orders were compared without spin–orbit coupling, which is strong on Ru and Os, and can change which is lowest.", "r²SCAN can choose the wrong magnetic order, or give one to a crystal that really has none."], "caution": "The crystal's structure or ground state is in some doubt; see the notes after the results.", "values": {"mean_charges_e": {"Na": 0.89, "Ru": 2.07, "Os": 2.48, "O": -1.05}, "mean_basin_volumes_Å3": {"Na": 7.4, "Ru": 10.1, "Os": 10.3, "O": 12.0}}, "structure": {"cell": {"a": 5.294, "b": 5.363, "c": 9.208, "beta": 125.05}, "sites": [["Na", "4e", 0.2401, 0.0411, 0.7499], ["Ru", "2a", 0, 0, 0], ["Os", "2d", 0.5, 0, 0.5], ["O", "4e", 0.1655, 0.2062, 0.4577], ["O", "4e", 0.2545, 0.709, 0.4581], ["O", "4e", 0.3347, 0.013, 0.2516]], "relaxed_in": "r²SCAN", "starting_structure": "a calculated one from the Open Quantum Materials Database"}, "ground_state": {"method": "r²SCAN", "program": "our DFT code", "energy_above_hull_meV_per_atom": 7, "magnetic_order": "ferrimagnetic"}, "notes_on_the_results": {"notes": ["The remaining notes are on the crystal's structure and ground state.", "Without a U, the gap in r²SCAN of a compound with moments on an open d shell can be several times too narrow."]}, "run_times": {"this_property": ["Our DFT code, r²SCAN single point with Bader charges (20 atoms, 420 k-points, spin-polarised): 70 s on 16 vCPUs (Intel Xeon)."]}}